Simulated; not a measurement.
{"formula": "CeO2", "space_group": "Fm-3m", "property": "a first look at the phonon spectrum and its stability", "method": {"name": "harmonic phonons in a learned potential, starting from the crystal as relaxed in r²SCAN", "program": "the learned potential PET-OMat", "settings": {"potential": "PET-OMat"}, "run_in": "PET-OMat", "by_quantity": ["standard entropy: PET-OMat, harmonic, on a structure that the potential relaxed and DFT didn't, at 298 K", "heat capacity: PET-OMat, harmonic, at constant volume, on a structure that the potential relaxed and DFT didn't, at 298 K", "highest phonon at Γ without LO–TO splitting: PET-OMat, harmonic, on a structure that the potential relaxed and DFT didn't"], "in_general": "The potential, and not DFT, relaxes the crystal. Force constants come from moving each atom in a supercell. A potential has no electric fields or spins, so the LO–TO splitting is missing. In PET-MAD, 14 of 217 non-magnetic crystals known at room temperature have imaginary modes, and nine in ten of the stable ones' entropies lie within 8% of measured ones (CRC Handbook; Robie and Hemingway, 1995). The potential gives the forces, and no DFT is run. Our own scripts relax the crystal, and find the force constants and frequencies at the calculated wavevectors. phonopy interpolates, and the scripts sum over its modes."}, "notes": ["Dispersion: every mode's frequency in cm⁻¹ along three lines from Γ, in the reciprocal axes of the conventional cell, up to the wave that doubles the primitive cell. A point with * is interpolated."], "values": {"has_no_imaginary_phonon_by_a_learned_potential": true, "lowest_optical_phonon_at_Γ_(negative_if_imaginary)_by_a_learned_potential_in_cm⁻¹": 262, "highest_phonon_at_Γ_without_the_LO_shift_by_a_learned_potential_in_cm⁻¹": 417, "lowest_phonon_among_the_waves_that_double_the_cell_(negative_if_imaginary)_by_a_learned_potential_in_cm⁻¹": 111, "most_imaginary_phonon_(negative_or_0_if_there_is_none)_by_a_learned_potential_in_cm⁻¹": 0, "top_of_the_phonon_spectrum_by_a_learned_potential_in_cm⁻¹": 556, "mean_phonon_frequency_by_a_learned_potential_in_cm⁻¹": 284, "ratio_of_the_lowest_phonon_gap's_upper_edge_to_its_lower_(1_if_there_is_no_gap)_by_a_learned_potential": 1, "zero-point_energy_by_a_learned_potential_in_meV_per_atom": 52.8, "vibrational_entropy_at_298_K_by_a_learned_potential_in_J/(K·mol_of_atoms)": 22.6, "harmonic_heat_capacity_at_298_K_by_a_learned_potential_in_J/(K·mol_of_atoms)": 21.0}, "structure": {"cell": {"a": 5.438}, "sites": [["Ce", "4a", 0, 0, 0], ["O", "8c", 0.25, 0.25, 0.25]], "relaxed_in": "r²SCAN", "starting_structure": "a measured one from the Crystallography Open Database"}, "notes_on_the_results": {"notes": ["Harmonic phonons in the learned potential PET-OMat, which learned PBE, from moving each atom in a supercell at least 15 Å across. The potential itself relaxed the crystal, to 13.59 Å³ per atom, and every value here is for that structure, which DFT didn't relax. The potential has no electric fields, so a polar insulator's LO–TO splitting is missing, and the top of its spectrum may be too low.", "Stability: no mode is imaginary at the wavevectors that were calculated, and the interpolation finds none between them, though it can miss a weak instability to a uniform strain.", "At Γ the optical modes are at 262 (×3) and 417 (×3) cm⁻¹. The whole spectrum's top is 556 cm⁻¹.", "On the zone's boundary, where a wave doubles the cell, the lowest mode at each point is 111 cm⁻¹ at L and 125 cm⁻¹ at X. The softest has 99% of its kinetic energy on Ce, and moves the atoms mostly across the wavevector. Ce moves furthest.", "The spectrum has no gap wider than 6 cm⁻¹.", "The mean frequency is 284 cm⁻¹. By element it is 153 for Ce and 349 for O. At 298 K the root-mean-square displacement along one axis is 0.062 Å for Ce and 0.084 Å for O.", "The zero-point energy is 52.8 meV per atom, and the vibrational free energy, with it, is 21 meV per atom at 298 K, −77 at 600 K and −264 at 1000 K. At 298 K the entropy is 22.6 and the heat capacity at constant volume 21.0 J/(K·mol of atoms), which is 84% of 3R. These leave out anharmonicity, thermal expansion and any part of the electrons or spins.", "Along (ζ, 0, 0), ζ = 0: 0 (×3), 262 (×3), 417 (×3); ζ = 1/4*: 39 (×2), 101, 268 (×2), 391, 403, 418 (×2); ζ = 1/2: 78 (×2), 183, 236 (×2), 319, 422 (×2), 531; ζ = 3/4*: 112 (×2), 202 (×2), 219, 233, 425 (×2), 556; ζ = 1: 125 (×2), 154, 205 (×2), 247, 425 (×2), 555.", "Along (ζ, ζ, 0), ζ = 0: as above; ζ = 1/4*: 62, 76, 123, 271, 282, 391, 396, 420, 467; ζ = 1/2: 112, 132, 181, 212, 331, 333, 345, 429, 510; ζ = 3/4*: 126, 158, 161, 197, 260, 263, 402, 426, 538; ζ = 1: 125 (×2), 154, 205 (×2), 247, 425 (×2), 555.", "Along (ζ, ζ, ζ), ζ = 0: as above; ζ = 1/8*: 46 (×2), 77, 268 (×2), 376, 411 (×2), 418; ζ = 1/4: 84 (×2), 141, 278 (×2), 397 (×2), 397, 509; ζ = 3/8*: 105 (×2), 181, 297 (×2), 376 (×2), 385, 514; ζ = 1/2: 111 (×2), 196, 324 (×2), 353 (×2), 387, 481."]}, "run_times": {"this_calculation": ["The learned potential PET-OMat, relaxation, and finite-displacement phonons in a supercell (192 atoms, 18 displacements): 21 s on 4 vCPUs (AMD EPYC).", "phonopy, phonon spectrum and thermal properties from given force constants (3 atoms): 2 s on 4 vCPUs (AMD EPYC).", "phonopy, phonon dispersion from given force constants (3 atoms): 1 s on 4 vCPUs (AMD EPYC).", "Together these used 96 vCPU-seconds."]}}